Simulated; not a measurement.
{"formula": "Tl2MgVF6", "space_group": "Fm-3m", "property": "band gap", "method": {"name": "HSE06, without phonons or spin–orbit coupling, but for the values that name the coupling", "program": "dft", "known_error": "In our tests on 44 magnetic insulators of 3d metals, HSE06 missed the measured gap, mostly an edge of absorption, by 0.7 eV on average, and was usually too wide."}, "notes": ["Excitations within a partly filled d shell can absorb light far below this gap.", "That is with the moments along c, and is only an estimate, since a magnet's band edges may be other states in the two methods.", "The remaining notes are on the crystal's structure and ground state.", "r²SCAN+U can choose the wrong magnetic order, or give one to a crystal that really has none."], "caution": "The crystal's structure or ground state is in some doubt; see the notes after the results.", "structure": {"cell": {"a": 8.264}, "sites": [["Tl", "8c", 0.25, 0.25, 0.25], ["Mg", "4a", 0, 0, 0], ["V", "4b", 0.5, 0.5, 0.5], ["F", "24e", 0.244, 0, 0]], "relaxed_in": "r²SCAN+U (U = 1 eV on V)", "starting_structure": "a calculated one from the Alexandria database"}, "values": {"band_gap_eV": 2.77, "gap_type": "direct", "valence_top_at": "X", "conduction_bottom_at": "X", "least_direct_gap_eV": 2.77, "band_gap_with_spin_orbit_eV": 2.55, "sizes_of_the_largest_moments_within_atomic_spheres_μB": {"V": 2.31}}, "ground_state": {"method": "r²SCAN+U", "program": "dft", "energy_above_hull_meV_per_atom": 3, "band_gap_eV": 1.9, "band_gap_with_spin_orbit_eV": 1.68, "magnetic_order": "ferromagnetic", "kind_of_order_is_decided_in_this_method": false}, "notes_on_the_results": {"notes": ["Both edges belong to the majority spin.", "The gap with spin–orbit coupling is HSE06's, less the 0.22 eV that the coupling takes from the gap in r²SCAN+U on this structure.", "The remaining notes are on the crystal's structure and ground state.", "The magnetic order is undecided, since the lowest states are too close to rank with confidence.", "The gap depends on the order: in r²SCAN+U and on the same k-points, another state, with opposed spins and no net moment, has a gap that is 0.07 eV wider."]}, "run_times": {"this_property": ["HSE06 single point (10 atoms, 4×4×4 k-mesh, spin-polarised): 17 s on 16 vCPUs (Intel Xeon)."]}}